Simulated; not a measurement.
{"formula": "HfO2", "space_group": "P4_2/nmc", "property": "a dopant's or impurity's charge states, levels and formation energy", "of": {"defect": "W on Hf's site"}, "series": ["Guests on Hf's site in HfO2 (P4_2/nmc)", "W on Hf's site in different crystals"], "results": {"r²SCAN": {"method": {"name": "r²SCAN supercell at one k-point, searched from several starting structures in PBEsol, corrected for its size, and set against HSE06's band edges", "program": "VASP 6.6.1 for the supercells and the alignment of the band edges, and our DFT code for the host's permittivities, gap in HSE06 and competing phases, with our own scripts for the search, the relaxations and the size correction", "known_error": "As it's run here, against 33 measured levels of 4d and 5d metals on a site (21 in Si or Ge), this method was 0.18 eV off on average, or 14% of the gap (35% at worst), and mostly too high, where guessing mid-gap is 26% off. Any that it didn't find in the gap (5) count as at its edge. That passed our mark. The tests of the method as it's run here weren't blind: the calculation, and our rules for which values count, were refined after results on those cases had been seen, though nothing was fitted to them. Formation energies were checked only for 8 interstitial 3d metals in Si, and were 0.43 eV (16%) from measured ones on average, and mostly too low.", "formation_energies": "They are VASP's, and aren't shifted to our DFT code's, since no repeat in that code gave one. Only one of the host's elements is set by our DFT code's formation energy of the host. VASP's PAW files here are lighter, and on 247 binary compounds such files' formation energies differed from our DFT code's by 2% on average, but by up to 0.6 eV an ion in oxides."}, "values": {"stable_charges": null, "transition_levels": null, "formation_energy_with_fermi_level_at_valence_band_top_eV": null, "formation_energy_with_fermi_level_in_mid_gap_eV": null}}, "HSE06": {"method": {"name": "HSE06 supercell at one k-point, with the atoms relaxed from where r²SCAN left them after a search in PBEsol, and corrected for its size", "program": "Our DFT code, after the semilocal runs in VASP 6.6.1, with our own scripts for the search, the relaxations and the size correction", "known_error": "As it's run here, against 33 measured levels of 4d and 5d metals on a site (21 in Si or Ge), this method was 0.12 eV off on average, or 10% of the gap (32% at worst), and mostly too high, where guessing mid-gap is 26% off. Any that it didn't find in the gap (6) count as at its edge. That passed our mark. The tests of the method as it's run here weren't blind: the calculation, and our rules for which values count, were refined after results on those cases had been seen, though nothing was fitted to them."}, "values": {"stable_charges": null, "transition_levels": null}}, "DD-RSH-CAM": {"method": {"name": "DD-RSH-CAM supercell at one k-point, with the atoms relaxed from where r²SCAN left them after a search in PBEsol, and corrected for its size", "program": "Our DFT code, after the semilocal runs in VASP 6.6.1, with our own scripts for the search, the relaxations and the size correction", "known_error": "As it's run here, against 31 measured levels of 4d and 5d metals on a site (21 in Si or Ge), this method was 0.17 eV off on average, or 13% of the gap (32% at worst), and mostly too high, where guessing mid-gap is 25% off. Any that it didn't find in the gap (6) count as at its edge. That passed our mark. It gave no value for 2 more. The tests of the method as it's run here weren't blind: the calculation, and our rules for which values count, were refined after results on those cases had been seen, though nothing was fitted to them."}, "values": {"stable_charges": null, "transition_levels": null}}}, "agreement": "No functional gave this defect settled charges or levels, so there are none to compare.", "explaining_quantities": {"about": "These are for the first supercell, and the charges that came out stable, except those whose energy is only an estimate. Each functional relaxes from the last one's structure, and stops once it's predicted to gain under 8 meV more (16 in r²SCAN, after its first step), so distances may be a few hundredths of an Å off its own minimum, or still the last one's. One k-point can split bonds that should be equal, by as much as 6% for a soft centre in a narrow gap, and so a splitting of that size doesn't show a real distortion. A guest's move off its site may be false too. Orbitals are Kohn–Sham ones at the supercell's one k-point, which misses the band edges, and count from that functional's own valence-band top with no correction for the cell's charge, so they aren't transition levels. The nearest atoms needn't all be bonded.", "host_band_edges_on_r²SCAN's_structure_with_the_mean_potentials_aligned": {"r²SCAN": {"valence_band_top_eV": 0.0, "conduction_band_bottom_eV": 5.25}, "HSE06": {"valence_band_top_eV": -0.68, "conduction_band_bottom_eV": 5.68}}, "r²SCAN": {"moments_and_shares": "within VASP's atomic spheres", "nearest_atoms_of_the_replaced_atom_Å": {"O": [2.05, 2.05, 2.05, 2.05, 2.39, 2.39, 2.39, 2.39]}, "by_charge": {"+2": {"is_settled": false, "no_atom_moved_in_this_functional": true, "nearest_atoms_Å": {"O": [1.84, 1.85, 1.86, 1.86, 2.21, 2.24, 2.72, 2.72]}, "guest_off_its_site_Å": 0.19, "largest_move_of_a_host_atom_Å": 0.32, "the_cell's_moment_μB": 0, "highest_filled_orbital": {"eV": -0.07, "percent_on_the_guest": 0}, "lowest_empty_orbital": {"eV": 3.21, "percent_on_the_guest": 71}}, "+1": {"is_settled": false, "no_atom_moved_in_this_functional": true, "nearest_atoms_Å": {"O": [1.88, 1.88, 1.94, 1.94, 2.28, 2.29, 2.71, 2.71]}, "guest_off_its_site_Å": 0.16, "largest_move_of_a_host_atom_Å": 0.23, "the_cell's_moment_μB": 1, "moment_on_the_guest_μB": 0.85, "highest_filled_orbital": {"eV": 2.6, "percent_on_the_guest": 73}, "lowest_empty_orbital": {"eV": 3.61, "percent_on_the_guest": 72}}, "0": {"is_settled": false, "no_atom_moved_in_this_functional": true, "nearest_atoms_Å": {"O": [2.02, 2.02, 2.02, 2.03, 2.38, 2.38, 2.39, 2.39]}, "guest_off_its_site_Å": 0.0, "largest_move_of_a_host_atom_Å": 0.05, "the_cell's_moment_μB": 2, "moment_on_the_guest_μB": 1.72, "highest_filled_orbital": {"eV": 2.83, "percent_on_the_guest": 76}, "lowest_empty_orbital": {"eV": 5.02, "percent_on_the_guest": 78}}, "-2": {"is_settled": false, "nearest_atoms_Å": {"O": [2.04, 2.05, 2.09, 2.22, 2.32, 2.35, 2.72], "Hf": [2.77]}, "guest_off_its_site_Å": 0.45, "largest_move_of_a_host_atom_Å": 0.58, "the_cell's_moment_μB": 0, "highest_filled_orbital": {"eV": 3.16, "percent_on_the_guest": 65}, "lowest_empty_orbital": {"eV": 4.73, "percent_on_the_guest": 69}}}}, "HSE06": {"moments_and_shares": "Hirshfeld's and Voronoi's, in our DFT code", "nearest_atoms_of_the_replaced_atom_Å": {"O": [2.06, 2.06, 2.06, 2.07, 2.38, 2.38, 2.38, 2.38]}, "by_charge": {"+2": {"is_settled": false, "nearest_atoms_Å": {"O": [1.82, 1.83, 1.85, 1.85, 2.19, 2.21, 2.72, 2.72]}, "guest_off_its_site_Å": 0.2, "largest_move_of_a_host_atom_Å": 0.35, "the_cell's_moment_μB": 0, "highest_filled_orbital": {"eV": -0.05, "percent_on_the_guest": 0}, "lowest_empty_orbital": {"eV": 4.61, "percent_on_the_guest": 57}}, "+1": {"is_settled": false, "nearest_atoms_Å": {"O": [1.87, 1.87, 1.94, 1.94, 2.26, 2.27, 2.71, 2.71]}, "guest_off_its_site_Å": 0.17, "largest_move_of_a_host_atom_Å": 0.23, "the_cell's_moment_μB": 1, "moment_on_the_guest_μB": 0.77, "highest_filled_orbital": {"eV": 2.71, "percent_on_the_guest": 60}, "lowest_empty_orbital": {"eV": 5.01, "percent_on_the_guest": 56}}, "0": {"is_settled": false, "nearest_atoms_Å": {"O": [2.02, 2.02, 2.03, 2.03, 2.36, 2.36, 2.37, 2.38]}, "guest_off_its_site_Å": 0.01, "largest_move_of_a_host_atom_Å": 0.06, "the_cell's_moment_μB": 2, "moment_on_the_guest_μB": 1.58, "highest_filled_orbital": {"eV": 2.87, "percent_on_the_guest": 63}, "lowest_empty_orbital": {"eV": 6.29, "percent_on_the_guest": 46}}, "-1": {"is_settled": false, "nearest_atoms_Å": {"O": [2.07, 2.08, 2.14, 2.14, 2.14, 2.15, 2.89, 2.92]}, "guest_off_its_site_Å": 0.34, "largest_move_of_a_host_atom_Å": 0.32, "the_cell's_moment_μB": 3, "moment_on_the_guest_μB": 2.33, "highest_filled_orbital": {"eV": 4.29, "percent_on_the_guest": 65}, "lowest_empty_orbital": {"eV": 6.56, "percent_on_the_guest": 4}}, "-2": {"is_settled": false, "nearest_atoms_Å": {"O": [2.04, 2.04, 2.08, 2.2, 2.32, 2.32, 2.71], "Hf": [2.77]}, "guest_off_its_site_Å": 0.46, "largest_move_of_a_host_atom_Å": 0.58, "the_cell's_moment_μB": 0, "highest_filled_orbital": {"eV": 3.56, "percent_on_the_guest": 52}, "lowest_empty_orbital": {"eV": 6.14, "percent_on_the_guest": 50}}}}, "DD-RSH-CAM": {"moments_and_shares": "Hirshfeld's and Voronoi's, in our DFT code", "nearest_atoms_of_the_replaced_atom_Å": {"O": [2.06, 2.06, 2.06, 2.06, 2.38, 2.38, 2.38, 2.39]}, "by_charge": {"+2": {"is_settled": false, "nearest_atoms_Å": {"O": [1.82, 1.82, 1.84, 1.84, 2.2, 2.22, 2.75, 2.75]}, "guest_off_its_site_Å": 0.21, "largest_move_of_a_host_atom_Å": 0.36, "the_cell's_moment_μB": 0, "highest_filled_orbital": {"eV": -0.04, "percent_on_the_guest": 0}, "lowest_empty_orbital": {"eV": 5.54, "percent_on_the_guest": 57}}, "+1": {"is_settled": false, "nearest_atoms_Å": {"O": [1.86, 1.86, 1.93, 1.93, 2.26, 2.27, 2.72, 2.72]}, "guest_off_its_site_Å": 0.18, "largest_move_of_a_host_atom_Å": 0.24, "the_cell's_moment_μB": 1, "moment_on_the_guest_μB": 0.78, "highest_filled_orbital": {"eV": 2.7, "percent_on_the_guest": 60}, "lowest_empty_orbital": {"eV": 6.02, "percent_on_the_guest": 56}}, "0": {"is_settled": false, "nearest_atoms_Å": {"O": [2.02, 2.02, 2.02, 2.02, 2.37, 2.37, 2.38, 2.38]}, "guest_off_its_site_Å": 0.01, "largest_move_of_a_host_atom_Å": 0.06, "the_cell's_moment_μB": 2, "moment_on_the_guest_μB": 1.6, "highest_filled_orbital": {"eV": 2.83, "percent_on_the_guest": 62}, "lowest_empty_orbital": {"eV": 7.39, "percent_on_the_guest": 39}}, "-1": {"is_settled": false, "nearest_atoms_Å": {"O": [2.07, 2.08, 2.14, 2.14, 2.15, 2.15, 2.89, 2.92]}, "guest_off_its_site_Å": 0.33, "largest_move_of_a_host_atom_Å": 0.32, "the_cell's_moment_μB": 3, "moment_on_the_guest_μB": 2.37, "highest_filled_orbital": {"eV": 4.3, "percent_on_the_guest": 66}, "lowest_empty_orbital": {"eV": 7.59, "percent_on_the_guest": 3}}, "-2": {"is_settled": false, "nearest_atoms_Å": {"O": [2.05, 2.05, 2.08, 2.2, 2.32, 2.33, 2.72], "Hf": [2.78]}, "guest_off_its_site_Å": 0.46, "largest_move_of_a_host_atom_Å": 0.56, "the_cell's_moment_μB": 0, "highest_filled_orbital": {"eV": 3.81, "percent_on_the_guest": 54}, "lowest_empty_orbital": {"eV": 7.2, "percent_on_the_guest": 48}}}}}, "structure": {"host": {"relaxed_in": "r²SCAN", "relaxed_by": "our DFT code", "origin_choice": 2, "cell": {"a": 3.576, "c": 5.202}, "sites": [["Hf", "2a", 0.75, 0.25, 0.75], ["O", "4d", 0.25, 0.25, 0.0538]], "starting_structure": "a calculated one from the Materials Project"}, "defect_in_r²SCAN": {"supercell_vectors_Å": [[3.576, 7.153, -5.202], [3.576, 7.153, 5.202], [7.153, -3.576, -5.202]], "the_16_nearest_atoms_from_the_guest_by_charge_Å": {"+2, not settled": [["O", 1.55, 0.01, -0.99], ["O", -1.55, -0.01, -1.0], ["O", -0.01, 1.72, 0.73], ["O", -0.02, -1.72, 0.73], ["O", 1.6, -0.01, 1.53], ["O", -1.65, 0.0, 1.51], ["O", 0.0, 2.0, -1.84], ["O", 0.0, -2.0, -1.84], ["Hf", -1.8, -1.82, 2.44], ["Hf", 1.8, 1.82, 2.44], ["Hf", -1.84, 1.79, 2.5], ["Hf", 1.84, -1.79, 2.5], ["Hf", -0.02, 3.62, -0.27], ["Hf", 0.02, -3.62, -0.27], ["Hf", -3.64, -0.04, -0.2], ["Hf", 3.65, 0.04, -0.21]], "+1, not settled": [["O", 0.03, 1.72, 0.75], ["O", -0.05, -1.72, 0.75], ["O", 1.62, 0.06, -1.08], ["O", -1.61, -0.05, -1.08], ["O", 1.76, -0.01, 1.45], ["O", -1.78, 0.01, 1.44], ["O", 0.0, 2.01, -1.82], ["O", 0.0, -2.01, -1.82], ["Hf", -1.79, -1.82, 2.44], ["Hf", 1.8, 1.81, 2.44], ["Hf", -3.55, -0.03, -0.17], ["Hf", 3.56, 0.03, -0.17], ["Hf", -1.86, 1.79, 2.5], ["Hf", 1.87, -1.79, 2.5], ["Hf", 0.0, 3.62, -0.24], ["Hf", 0.0, -3.62, -0.24]], "0, not settled": [["O", 0.0, -1.75, 1.02], ["O", 0.01, 1.75, 1.02], ["O", -1.74, -0.01, -1.03], ["O", 1.75, 0.01, -1.03], ["O", -1.81, 0.0, 1.55], ["O", 1.81, 0.0, 1.55], ["O", 0.0, -1.82, -1.56], ["O", 0.0, 1.82, -1.56], ["Hf", -3.56, 0.0, -0.01], ["Hf", 3.56, 0.0, -0.01], ["Hf", 0.0, 3.56, 0.0], ["Hf", 0.0, -3.56, 0.0], ["Hf", -1.78, -1.78, 2.59], ["Hf", 1.79, 1.78, 2.59], ["Hf", 1.78, 1.79, -2.6], ["Hf", -1.78, -1.79, -2.6]], "-2, not settled": [["O", 1.45, -0.13, -1.44], ["O", -0.27, -1.91, 0.7], ["O", -0.4, 1.91, 0.76], ["O", 1.89, -0.51, 1.04], ["O", -1.79, -0.11, -1.47], ["O", -2.09, 0.07, 1.07], ["O", -0.29, 1.84, -1.97], ["Hf", 1.43, 1.39, 1.92], ["O", -0.07, -2.18, -2.05], ["Hf", 3.31, -0.22, -0.54], ["Hf", -2.08, -1.74, 2.05], ["Hf", 1.4, -2.01, 2.35], ["Hf", -1.88, 1.76, 2.32], ["Hf", -0.27, 3.45, -0.57], ["Hf", -0.16, -3.63, -0.49], ["Hf", -3.63, -0.08, -0.59]]}}}, "notes": {"on all the methods": ["Charges from +2 to −4 were calculated, in a supercell of 60 atoms whose images lie 9.5 Å apart. There, at one mean-value k-point, away from Γ, VASP relaxed 30 defect structures with PBEsol, and then, with r²SCAN, the best at each charge that the defect held. A relaxation stops, often at its first step in the second functional, once it is predicted to gain under 4 meV more in the first or 8 meV in the second (16 after its first step), and that gain is counted. One that runs out of steps may have up to 50 meV left. The size correction (after Kumagai and Oba) uses a static permittivity of 17 to 175 by axis.", "Only the nearest neighbours are listed, so longer bonds may be left out.", "Every value leaves out spin–orbit coupling, which in r²SCAN hardly changes the host's gap. It is strong in the 5d shell of W, so any level or spin that involves that shell is less sure.", "The host was relaxed with its symmetry kept. On a coarser k-mesh that both codes took, VASP's gap with the supercell's PAW files differs from our DFT code's in HSE06 by −0.059 eV (−0.9%), and in DD-RSH-CAM by −0.156 eV (−2.1%). The conduction-band bottom is set by our DFT code's gap, so depths below it from VASP's cells would change by as much against VASP's own.", "DD-RSH-CAM's share of exact exchange comes from the electronic permittivity in r²SCAN, and wasn't made self-consistent. Fitted to the screening in the random-phase approximation on r²SCAN's bands, its inverse range is 1.53 Å⁻¹.", "The search can miss a lower structure. In the quickest 59 settled defects of a random sample, twelve further random starting structures at each charge that they held lowered the least energy at some Fermi level by over 0.1 eV in 8, in r²SCAN's first supercell, and by up to 1.3 eV (26% of that gap). This record's search had no such random structures.", "To scale any error here, 0.1 eV is 1.6% of this crystal's gap in HSE06. The tests and other runs of ours that the methods' notes cite mostly used earlier builds of the programs."], "on r²SCAN": ["The band edges are HSE06's, by our DFT code, 6.4 eV apart, with the top placed by VASP. Aligned by the mean electrostatic potential, HSE06's valence-band top lies 0.68 eV below r²SCAN's, and its conduction-band bottom 0.43 eV above r²SCAN's, whose gap is 5.25 eV with the supercell's settings. Unless it is said below, a deep level stays put while those edges move, so its depth changes by that edge's shift.", "The defect's levels aren't settled, since at a charge of −2, −3 and −4 a rearrangement reached the far half of the cell. Started from the same rearrangement, the perfect supercell gains nothing that matters in PBEsol, so the rearrangement is the defect's own, and reaches too far for this cell.", "The study goes on without counting those runs of the defect, so none of the numbers below is settled. That leaves no calculated state at a charge of −3 and −4, though one there may be stable. It may lie far lower, so any formation energy below may be far too high, and any charge beyond those that were calculated is a guess. As the Fermi level rises through the gap, the defect's charge goes from +2 to +1, then 0, then −2. (+2/+1) lies 3.46 eV above the valence-band top and 2.90 eV below the conduction-band bottom. (+1/0) lies 3.80 eV above the valence-band top and 2.57 eV below the conduction-band bottom. (0/−2) lies 5.21 eV above the valence-band top and 1.15 eV below the conduction-band bottom. It takes more than one electron at once, but there the charge −1 lies 0.04 eV higher, so near that a negative U isn't shown.", "At a charge of +2, it has 6 O at 1.84 to 2.24 Å, where Hf had 8 O at 2.06 to 2.39 Å (of which 2 O are now 2.72 Å away). At a charge of +1, with one unpaired electron and 87% of the atoms' spin on one W, it has 6 O at 1.88 to 2.29 Å, where Hf had 8 O at 2.06 to 2.39 Å (of which 2 O are now 2.71 Å away). At a charge of 0, with two unpaired electrons and 89% of the atoms' spin on one W, it has 8 O at 2.02 to 2.39 Å, where Hf had 8 O at 2.06 to 2.39 Å. At a charge of −2, it has 6 O at 2.04 to 2.35 Å, where Hf had 8 O at 2.06 to 2.39 Å (of which 2 O are now 2.72 to 3.00 Å away), and lies 0.5 Å off the site.", "Formation energy, not settled: 0.86 eV with the Fermi level in mid-gap (−5.51 eV at the valence-band top and −0.55 eV at the conduction-band bottom), under the conditions of growth that favour the defect most, with chemical potentials, counted from the elements at 0 K, of 0.00 eV for W and −4.96 eV for Hf, in equilibrium with solid WO₂ from the Materials Project. Where the energy is below zero, the defect would form until it had moved the Fermi level.", "At a charge of +1 the defect can capture a hole from the valence-band top, which frees 3.46 eV. Its luminescence isn't settled, since its levels aren't, so these numbers are only for information. The atoms then move, by 3.0 amu^½ Å in mass-weighted distance, and give 1.06 eV to phonons, so the emission peaks at 2.40 eV. Of that relaxation, 0.49 eV is the correction for the cell's size, mostly for the ions' polarisation beyond it. The motion and its forces are only those within the cell. By the forces that set off that motion, the phonons' mean energy is 72 meV, and so the Huang–Rhys factor is 15. That makes the band 0.65 eV wide at half its height in the cold, and 0.69 eV at 300 K. The two states' parabolas cross 1.4 eV up, which is the classical barrier to capture without light. Any error in HSE06's gap passes into these energies.", "At a charge of −2, −3 and −4 at least one starting structure didn't settle, or moved atoms too far out for this cell, and is left out. Where W has a partly filled d or f shell, its levels are less sure, since r²SCAN misplaces such a shell.", "These further numbers aren't settled. States at a charge of −2, −3 and −4 aren't counted, since a rearrangement reached the far half of the cell. If they are counted, then by r²SCAN's own states, at +2, +1, 0, −1, −2, −3 and −4, (0/−4) lies 1.30 eV below the conduction-band bottom, the uncounted state at a charge of −2 misses being stable by 0.07 eV and the uncounted state at a charge of −3 misses being stable by 0.15 eV.", "The chemical potentials rest on energies at 0 K in r²SCAN, by our DFT code, of the elements, the host and any competing phases, each relaxed within its symmetry and searched for lower magnetic states in small cells. Those phases were picked from lists of known and predicted crystals by earlier calculations and learned potentials' estimates, so one may have been missed. Unmeasured cells that seem to be only the host with a little of the guest weren't counted.", "The formation energy depends only on the difference between the two chemical potentials, and other pairs may give the same."], "on HSE06": ["The defect's levels aren't settled, since at a charge of −2, −3 and −4 a rearrangement reached the far half of the cell. Started from the same rearrangement, the perfect supercell gains nothing that matters in PBEsol, so the rearrangement is the defect's own, and reaches too far for this cell. The study goes on without counting those runs of the defect, so none of the numbers below is settled. That leaves no calculated state at a charge of −3 and −4, though one there may be stable. It may lie far lower, so any formation energy below may be far too high, and any charge beyond those that were calculated is a guess.", "Our DFT code then relaxed the perfect cell and nine of the defect's structures in HSE06, on the same lattice. The perfect cell's atoms moved by up to 0.02 Å, which gained 0.04 eV, and the defect's structures were given the same moves beforehand. The valence-band top and the gap of 6.33 eV are HSE06's by our DFT code for the crystal's own cell, whose atoms were relaxed likewise, but on a k-mesh and with its symmetry kept. That narrowed the gap by 0.03 eV.", "At each structure's end our DFT code searched for a lower electronic state, with the net spin free. The atoms were held in that search, so it can miss a state that is lower only once they have moved. For the states that count it found none more than 0.03 eV lower.", "As the Fermi level rises through the gap, the defect's charge goes from +2 to +1, then 0, then −1, then −2. (+2/+1) lies 3.54 eV above the valence-band top and 2.80 eV below the conduction-band bottom. (+1/0) lies 3.91 eV above the valence-band top and 2.43 eV below the conduction-band bottom. (0/−1) lies 5.40 eV above the valence-band top and 0.94 eV below the conduction-band bottom. (−1/−2) lies 5.47 eV above the valence-band top and 0.86 eV below the conduction-band bottom.", "Counting from the valence-band top, the study from r²SCAN's energies, in HSE06's gap of 6.37 eV on r²SCAN's structure, has (+2/+1) at 3.46 eV; (+1/0) at 3.80 eV; (0/−2) at 5.21 eV.", "At a charge of +2, it has 6 O at 1.82 to 2.21 Å, where Hf had 8 O at 2.07 to 2.38 Å (of which 2 O are now 2.72 Å away). At a charge of +1, with one unpaired electron and 77% of the atoms' spin on one W, it has 6 O at 1.87 to 2.27 Å, where Hf had 8 O at 2.07 to 2.38 Å (of which 2 O are now 2.71 Å away). At a charge of 0, with two unpaired electrons and 79% of the atoms' spin on one W, it has 8 O at 2.02 to 2.38 Å, where Hf had 8 O at 2.07 to 2.38 Å. At a charge of −1, with three unpaired electrons and 78% of the atoms' spin on one W, it has 6 O at 2.07 to 2.15 Å, where Hf had 8 O at 2.07 to 2.38 Å (of which 2 O are now 2.89 to 2.92 Å away), and lies 0.3 Å off the site. At a charge of −2, it has 6 O at 2.04 to 2.32 Å, where Hf had 8 O at 2.07 to 2.38 Å (of which 2 O are now 2.71 to 2.98 Å away), and lies 0.5 Å off the site.", "The defect's own relaxation in HSE06 gained 0.05 eV at +2, 0.03 eV at +1, 0.01 eV at 0, 0.01 eV at −1 and 0.04 eV at −2.", "At a charge of +1 the defect can capture a hole from the valence-band top, which frees 3.54 eV. Its luminescence isn't settled, since its levels aren't, so these numbers are only for information. The atoms then move, by 3.1 amu^½ Å in mass-weighted distance, and give 1.14 eV to phonons, so the emission peaks at 2.39 eV. Of that relaxation, 0.52 eV is the correction for the cell's size, mostly for the ions' polarisation beyond it. The motion and its forces are only those within the cell. By the forces that set off that motion, the phonons' mean energy is 75 meV, and so the Huang–Rhys factor is 15. That makes the band 0.69 eV wide at half its height in the cold, and 0.73 eV at 300 K. The two states' parabolas cross 1.3 eV up, which is the classical barrier to capture without light. Any error in HSE06's gap passes into these energies.", "At a charge of −2, −3 and −4 at least one starting structure didn't settle, or moved atoms too far out for this cell, and is left out. Where W has a partly filled d or f shell, its levels are less sure, since its starting structures and spins come from semilocal functionals, and a hybrid too can misplace such a shell.", "These further numbers aren't settled. States at a charge of −2, −3 and −4 aren't counted, since a rearrangement reached the far half of the cell before the hybrid's own relaxation. If they are counted, then by HSE06's own states, at +2, +1, 0, −1, −2, −3 and −4, (0/−4) lies 1.11 eV below the conduction-band bottom, the uncounted state at a charge of −2 misses being stable by 0.16 eV and the uncounted state at a charge of −3 misses being stable by 0.22 eV."], "on DD-RSH-CAM": ["The defect's levels aren't settled, since at a charge of −2, −3 and −4 a rearrangement reached the far half of the cell. Started from the same rearrangement, the perfect supercell gains nothing that matters in PBEsol, so the rearrangement is the defect's own, and reaches too far for this cell. The study goes on without counting those runs of the defect, so none of the numbers below is settled. That leaves no calculated state at a charge of −3 and −4, though one there may be stable. It may lie far lower, so any formation energy below may be far too high, and any charge beyond those that were calculated is a guess.", "Our DFT code then relaxed the perfect cell and nine of the defect's structures in DD-RSH-CAM, on the same lattice. The perfect cell's atoms moved by up to 0.02 Å, which gained 0.02 eV, and the defect's structures were given the same moves beforehand. The valence-band top and the gap of 7.35 eV are DD-RSH-CAM's by our DFT code for the crystal's own cell, whose atoms were relaxed likewise, but on a k-mesh and with its symmetry kept. That narrowed the gap by 0.01 eV. DD-RSH-CAM's share of exact exchange falls from 100% at short range to 21% at long range, which is the inverse of the crystal's electronic permittivity, and is half way between at 0.3 Å. Where a band edge is made of d levels whose shell isn't full, DD-RSH-CAM's gap can be far too wide: by 1 to 3 eV in the monoxides from MnO to NiO (Liu et al., 2020, J. Phys.: Condens. Matter 32, 015502). In our tests it is 0.7 eV too wide in TiO₂, whose shell is empty, and in LiCoO₂, whose cobalt has no moment, it is 6.5 eV where HSE06 gives 4.2.", "At each structure's end our DFT code searched for a lower electronic state, with the net spin free. The atoms were held in that search, so it can miss a state that is lower only once they have moved. For the states that count it found none more than 0.03 eV lower.", "As the Fermi level rises through the gap, the defect's charge goes from +2 to +1, then 0, then −1, then −2. (+2/+1) lies 4.05 eV above the valence-band top and 3.29 eV below the conduction-band bottom. (+1/0) lies 4.42 eV above the valence-band top and 2.93 eV below the conduction-band bottom. (0/−1) lies 5.88 eV above the valence-band top and 1.47 eV below the conduction-band bottom. (−1/−2) lies 6.45 eV above the valence-band top and 0.90 eV below the conduction-band bottom.", "Counting from the valence-band top, the study from r²SCAN's energies, in HSE06's gap of 6.4 eV, has (+2/+1) at 3.46 eV; (+1/0) at 3.80 eV; (0/−2) at 5.21 eV. That puts (+2/+1) 2.90 eV, (+1/0) 2.57 eV and (0/−2) 1.15 eV below HSE06's conduction-band bottom.", "At a charge of +2, it has 6 O at 1.82 to 2.22 Å, where Hf had 8 O at 2.07 to 2.38 Å (of which 2 O are now 2.75 Å away). At a charge of +1, with one unpaired electron and 78% of the atoms' spin on one W, it has 6 O at 1.86 to 2.27 Å, where Hf had 8 O at 2.07 to 2.38 Å (of which 2 O are now 2.72 Å away). At a charge of 0, with two unpaired electrons and 80% of the atoms' spin on one W, it has 8 O at 2.02 to 2.38 Å, where Hf had 8 O at 2.07 to 2.38 Å. At a charge of −1, with three unpaired electrons and 79% of the atoms' spin on one W, it has 6 O at 2.07 to 2.15 Å, where Hf had 8 O at 2.07 to 2.38 Å (of which 2 O are now 2.89 to 2.92 Å away), and lies 0.3 Å off the site. At a charge of −2, it has 6 O at 2.05 to 2.33 Å, where Hf had 8 O at 2.07 to 2.38 Å (of which 2 O are now 2.72 to 2.98 Å away), and lies 0.5 Å off the site.", "The defect's own relaxation in DD-RSH-CAM gained 0.09 eV at +2, 0.04 eV at +1, 0.01 eV at 0, 0.01 eV at −1 and 0.04 eV at −2.", "At a charge of +1 the defect can capture a hole from the valence-band top, which frees 4.05 eV. Its luminescence isn't settled, since its levels aren't, so these numbers are only for information. The atoms then move, by 3.1 amu^½ Å in mass-weighted distance, and give 1.22 eV to phonons, so the emission peaks at 2.83 eV. Of that relaxation, 0.52 eV is the correction for the cell's size, mostly for the ions' polarisation beyond it. The motion and its forces are only those within the cell. By the forces that set off that motion, the phonons' mean energy is 77 meV, and so the Huang–Rhys factor is 16. That makes the band 0.72 eV wide at half its height in the cold, and 0.76 eV at 300 K. The two states' parabolas cross 1.6 eV up, which is the classical barrier to capture without light. Any error in DD-RSH-CAM's gap passes into these energies.", "At a charge of −2, −3 and −4 at least one starting structure didn't settle, or moved atoms too far out for this cell, and is left out. Where W has a partly filled d or f shell, its levels are less sure, since its starting structures and spins come from semilocal functionals, and a hybrid too can misplace such a shell.", "These further numbers aren't settled. States at a charge of −2, −3 and −4 aren't counted, since a rearrangement reached the far half of the cell before the hybrid's own relaxation. If they are counted, then by DD-RSH-CAM's own states, at +2, +1, 0, −1, −2, −3 and −4, (−1/−4) lies 1.41 eV below the conduction-band bottom, the uncounted state at a charge of −2 misses being stable by 0.32 eV and the uncounted state at a charge of −3 misses being stable by 0.21 eV."]}, "run_times": ["HSE06 single point, with a search for lower states, in our DFT code, 2 runs (60 atoms): 164 to 285 s each on 8 vCPUs (AMD EPYC, Intel Xeon).", "HSE06 relaxation, with a search for lower states, in our DFT code, 10 runs (60 atoms): 189 to 4,372 s each on 8 vCPUs (AMD EPYC, Intel Xeon).", "HSE06 band edges of the host in our DFT code (6 atoms): 10 s on 16 vCPUs (AMD EPYC).", "HSE06 relaxation of the host's own cell in our DFT code (6 atoms): 26 s on 8 vCPUs (Intel Xeon).", "HSE06 band edges of the host in our DFT code (6 atoms): 33 s on 8 vCPUs (Intel Xeon).", "DD-RSH-CAM single point, with a search for lower states, in our DFT code, 2 runs (60 atoms): 241 to 470 s each on 8 vCPUs (AMD EPYC, Intel Xeon).", "DD-RSH-CAM relaxation, with a search for lower states, in our DFT code, 10 runs (60 atoms): 292 to 3,803 s each on 8 vCPUs (AMD EPYC, Intel Xeon).", "DD-RSH-CAM band edges of the host in our DFT code (6 atoms): 11 s on 16 vCPUs (AMD EPYC).", "DD-RSH-CAM relaxation of the host's own cell in our DFT code (6 atoms): 35 s on 8 vCPUs (AMD EPYC).", "DD-RSH-CAM band edges of the host in our DFT code (6 atoms): 24 s on 8 vCPUs (AMD EPYC)."]}